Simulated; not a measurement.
{"formula": "Sr2CaWO6", "space_group": "P2_1/c", "property": "the band gap in LAK, TASK, mTASK or HLE17, semilocal stand-ins for a hybrid", "method": {"name": "a meta-GGA made for gaps, starting from the crystal as relaxed in r²SCAN", "program": "VASP 6.6.1", "settings": {"functional": "mTASK"}, "run_in": "mTASK", "in_general": "Each meta-GGA is self-consistent on the ground state's structure and magnetic order, without spin–orbit coupling. Against measured gaps, our mean signed errors for s–p semiconductors and for insulators over 4.5 eV were: TASK +0.1 and −0.5 eV, mTASK +0.4 and +0.5, LAK −0.2 and −2.4, HLE17 −0.3 and −1.7, and r²SCAN −0.6 and −2.5. All were low for oxides with empty d shells, and TASK averaged −0.7 in oxides and fluorides. VASP gives the levels, and our own scripts find the band edges. Any check in GPAW calls Libxc through a wrapper of our own for LAK and HLE17, and makes some of its PAW files afresh."}, "values": {"band_gap_in_mTASK_in_eV": 4.36, "excess_of_the_least_direct_gap_over_the_band_gap_in_mTASK_in_eV": 0.02}, "structure": {"cell": {"a": 5.759, "b": 5.876, "c": 10.026, "beta": 125.22}, "sites": [["Sr", "4e", 0.2391, 0.0426, 0.7485], ["Ca", "2a", 0, 0, 0], ["W", "2d", 0.5, 0, 0.5], ["O", "4e", 0.1918, 0.1874, 0.4602], ["O", "4e", 0.2691, 0.7325, 0.4524], ["O", "4e", 0.3557, 0.0271, 0.2733]], "relaxed_in": "r²SCAN", "starting_structure": "a measured one from the Crystallography Open Database"}, "notes_on_the_results": {"notes": ["Band gap in mTASK, by VASP, on the structure that r²SCAN gave: 4.36 eV, indirect, from a point near k = (0.02, 0.28, 0.14) to Γ. The least direct gap is 4.39 eV, at Γ. Here k is in the reciprocal axes of the conventional cell.", "Band gap in r²SCAN itself, by our DFT code in the ground state: 3.59 eV, indirect, from a point near k = (0.02, 0.37, 0.22) to Γ."]}, "run_times": {"this_calculation": ["VASP, mTASK ground state and band-edge search (20 atoms, 36 k-points): 14 min on 16 vCPUs (AMD EPYC)."]}}